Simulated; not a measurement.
{"fragment": "Rh(MeCp)(chd)", "formula": "RhC12H15", "abbreviations": {"MeCp": "methylcyclopentadienyl, C6H7", "chd": "1,3-cyclohexadiene, C6H8"}, "face": "Rh(111)", "about": "Part of a network of reactions for the thermal atomic layer deposition of Rh on itself. The slab was cut from the crystal at rev-vdW-DF2's lattice (a = 3.811 Å), and is 6.6 Å thick, with its lowest 50% of atoms held. In rev-vdW-DF2's tests of this slab with Cl, CO and an adatom, a finer k-mesh than the energies' moved an energy of adsorption by up to 0.01 eV (0.6%), a wider cell (where the site was the same) by 0.04 eV (2.1%), and more held layers by 0.06 eV (3.0%), where the percentages are of those energies' mean size. The clean slab has no moment in rev-vdW-DF2, but r²SCAN+rVV10 has a magnetic state that is 3 meV an atom lower, which isn't used.", "method": "Plane-wave PAW DFT. rev-vdW-DF2 made the structures and vibrations, from starts that learned potentials proposed, and r²SCAN+rVV10, optB88-vdW and RPBE are single points on those structures. optB88-vdW is close kin to rev-vdW-DF2, so their agreement shows little, and RPBE has no dispersion, so it binds large fragments too weakly. A star marks what is adsorbed. Each fragment is alone in its cell on a clean face, where a film that grows is crowded and rough. Energies are electronic, with no zero-point energy unless they say so. The slab is Rh100, with its lowest 50 atoms held, in a cell of 1.57 nm² by 27.5 Å, with a dipole correction. Its k-mesh is 2×2 shifted for structures and 3×3 for energies, which are extrapolated from a Gaussian smearing of 0.2 eV. Each energy had a search for lower electronic states. rev-vdW-DF2's also tested for a magnet, and the other methods have spin only where it found one. Free molecules and solids were relaxed in rev-vdW-DF2 too, in cells and meshes of their own, and each method has one cutoff for them and the slab. Atoms count as bonded within 1.22 times the sum of their covalent radii plus 0.1 Å, and hollows of different stacking aren't told apart. Wavenumbers are with the slab held still, so by the reduced mass the stretch of a bond to one of its atoms is too low, by up to about half where that atom is much the lighter.", "search": "The learned potential PET-MAD relaxed 112 starts, which were made by bringing the free molecule down onto the face, so a form that lies behind a barrier isn't among them. It then tried 96 changes to the lowest. Another learned potential relaxed 144 more starts. DFT relaxed 4 of the proposed structures. Its metal stayed off the slab. ", "known_errors": ["Against 9 binding energies of H, O and small molecules on Ru, Rh and Ir, derived from measurements, the mean absolute error was 0.33 eV (29% of the mean size) in rev-vdW-DF2, 0.49 (43%) in r²SCAN+rVV10, 0.33 (29%) in optB88-vdW and 0.29 (25%) in RPBE. In rev-vdW-DF2, all of them were too strong. RPBE's error is mostly that of NH₃ and two alkanes, which it binds too weakly or not at all. In rev-vdW-DF2, 7 differences between them of over 0.2 eV (0.61 on average) were 25% off, and 100% had the right sign. So rev-vdW-DF2 missed our pass mark (0.2 eV and 25%, with differences under 50% off and 85% right in sign). Trends between faces are barely tested. No measured case had a halogen, a precursor or a large ligand, or was on Mo or a compound.", "In all 26 whole reactions that were checked against tabulated enthalpies (of metal halides, carbonyls and RuO₄), all four methods put the way from the gaseous precursor to the film too far uphill, by a mean 1.6 to 1.9 eV a molecule (47% to 57% of the mean size). Their spread doesn't show this error, and how it's shared among the steps is unknown.", "A random 75 early fragments were searched again, about three times as hard and from another seed. In rev-vdW-DF2 that found a state over 0.1 eV lower (3% of a mean formation energy) in 6 of them, by at most 0.8 eV. The larger ones among them had had about 50 to 65 starts on PET-MAD, where later ones have 112."], "adsorption_energy_eV": {"reaction": "Rh(MeCp)(chd)(g) → Rh(MeCp)(chd)*", "rev-vdW-DF2": -1.35, "r²SCAN+rVV10": -1.73, "optB88-vdW": -1.36, "RPBE": 0.51, "range": "2.24 eV, 181% of their mean size (0.38 eV without RPBE)", "signs": "differ, but only by RPBE's"}, "formation_energy_eV": {"reaction": "Rh(solid) + 12 CH4(g) → Rh(MeCp)(chd)* + 16.5 H2(g)", "rev-vdW-DF2": 11.73, "r²SCAN+rVV10": 12.95, "optB88-vdW": 11.73, "RPBE": 15.1, "range": "3.37 eV, 26% of their mean size (1.22 eV without RPBE)", "signs": "agree"}, "desorption": {"about": "Whole, by detailed balance with an ideal gas, assuming that every collision sticks with no barrier, on 15 sites a nm². It may react sooner. The adsorbate's atoms vibrate harmonically on a rigid slab, with imaginary modes and those under 50 cm⁻¹ raised to that, which understates the entropy of what is loosely bound.", "°C": [200, 300, 400], "rev-vdW-DF2_zero_point_change_on_adsorbing_eV": -0.08, "free_energy_of_adsorption_at_10_Pa_eV": {"rev-vdW-DF2": [-0.07, 0.2, 0.47], "r²SCAN+rVV10": [-0.45, -0.18, 0.09], "optB88-vdW": [-0.08, 0.19, 0.45]}, "log10_rate_constant_per_s": {"rev-vdW-DF2": [3.0, 5.4, 7.1], "r²SCAN+rVV10": [-1.1, 2.1, 4.3], "optB88-vdW": [2.8, 5.3, 7.0], "range": [4.1, 3.3, 2.8]}, "unbound_at_this_structure_or_too_weakly_bound_for_a_rate_in": ["RPBE"]}, "in_rev-vdW-DF2": {"bonded": "C to 1 Rh (×4)", "bonds_to_the_slab_Å": {"C7–Rh(s)": [2.35], "C9–Rh(s)": [2.23], "C11–Rh(s)": [2.33], "C13–Rh(s)": [2.36]}, "own_bonds_Å": {"Rh1–C6": 2.2, "C2–C6": 1.49, "Rh1–C7": 2.38, "C6–C7": 1.45, "Rh1–C9": 2.35, "C7–C9": 1.47, "Rh1–C11": 2.24, "C9–C11": 1.47, "Rh1–C13": 2.3, "C6–C13": 1.46, "C11–C13": 1.47, "Rh1–C15": 2.11, "Rh1–C17": 2.12, "C15–C17": 1.44, "Rh1–C19": 2.16, "C17–C19": 1.43, "C19–C21": 1.51, "C21–C24": 1.54, "Rh1–C27": 2.15, "C15–C27": 1.43, "C24–C27": 1.51}, "bader_charge_e": 0.19, "bader_charges_e": {"Rh1": 0.46, "C2": 0.03, "C6": -0.08, "C7": -0.13, "C9": -0.14, "C11": -0.17, "C13": -0.16, "C15": -0.08, "C17": -0.09, "C19": -0.07, "C21": 0.06, "C24": 0.06, "C27": -0.07}, "work_function_eV": {"clean": 5.42, "with_it": 3.86}, "d_band_centre_of_the_bonded_atoms_when_clean_eV": -1.77, "largest_move_of_a_slab_atom_Å": 0.12, "wavenumbers_cm-1": "23 35 47 58 71 74 81 116 123 142 164 223 242 261 288 329 351 358 381 438 465 479 513 558 591 593 712 740 750 777 778 813 825 835 842 866 872 893 921 929 933 966 970 979 995 997 1003 1053 1108 1131 1151 1167 1181 1222 1250 1258 1268 1285 1304 1323 1353 1369 1393 1394 1408 1413 1416 1448 1449 2666 2900 2913 2959 2970 2978 3028 3042 3043 3075 3080 3087 3092 3098 3099", "poses_and_their_eV_above_it_on_the_structures_mesh": [["C to 1 Rh (×4)", 0.0], ["C to 1 Rh (×5)", 0.04], ["C to 1 Rh (×2)", 0.05]], "structure_Å": "Rh1 0.00 0.00 4.28; C2 -0.15 -2.92 3.00; H3 -0.14 -3.59 2.10; H4 -1.08 -3.17 3.54; H5 0.72 -3.21 3.61; C6 -0.11 -1.47 2.64; C7 -1.26 -0.63 2.36; H8 -2.28 -0.88 2.65; C9 -0.78 0.75 2.20; H10 -1.40 1.63 2.42; C11 0.68 0.71 2.26; H12 1.35 1.56 2.40; C13 1.09 -0.70 2.38; H14 2.10 -1.02 2.63; C15 -0.88 -0.10 6.20; H16 -1.95 -0.24 6.29; C17 -0.32 1.21 5.99; H18 -0.95 2.09 5.92; C19 1.08 1.22 5.69; H20 1.49 2.16 5.31; C21 2.05 0.32 6.41; H22 2.33 0.79 7.38; H23 2.98 0.25 5.83; C24 1.45 -1.08 6.64; H25 1.43 -1.34 7.71; H26 2.08 -1.85 6.16; C27 0.05 -1.18 6.07; H28 -0.37 -2.18 6.01; Rh(s) -1.46 -1.14 0.07; Rh(s) -0.09 1.20 0.12; Rh(s) 1.29 -1.14 0.07"}, "run_times": ["a search for a fragment's poses with the learned potential PET-MAD (128 atoms): 1,132 s on 16 vCPUs (AMD EPYC).", "relaxations with a learned potential, and not DFT (128 atoms): 17 s on one shared H100.", "rev-vdW-DF2 relaxation of a slab, 5 runs (100 to 128 atoms): 59 to 2,233 s each on 16 vCPUs (AMD EPYC).", "rev-vdW-DF2 single point on a slab, with a search for lower electronic states, 4 runs (100 to 128 atoms): 39 to 4,357 s each on 16 vCPUs (AMD EPYC, Intel Xeon).", "r²SCAN+rVV10 single point on a slab, with a search for lower electronic states, 2 runs (100 to 128 atoms): 298 to 411 s each on 16 vCPUs (AMD EPYC).", "optB88-vdW single point on a slab, with a search for lower electronic states, 2 runs (100 to 128 atoms): 86 to 416 s each on 16 vCPUs (AMD EPYC, Intel Xeon).", "RPBE single point on a slab, with a search for lower electronic states, 2 runs (100 to 128 atoms): 68 to 106 s each on 16 vCPUs (AMD EPYC).", "rev-vdW-DF2 force constants of an adsorbate by finite differences in the DFT code, 5 runs (128 atoms): 1,835 to 4,407 s each on 16 vCPUs (Intel Xeon)."]}